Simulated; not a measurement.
{"material": "amorphous Si₈₁Mg₁₁Al₈ oxide", "family": "silicate glasses and oxynitrides", "design": {"base": "Si", "second": "Mg", "second_percent": 11, "third": "Al", "third_percent": 8, "fourth": null, "fourth_percent": 0, "nitrogen": 0}, "nominal_atomic_percent": {"Al": 2.81, "Mg": 3.86, "O": 64.91, "Si": 28.42}, "method": "The learned potential PET-MAD-S 1.6 cooled 6 melts of about 100 atoms (starting temperature 4100 to 4500 K) at 90 to 99 K/ps, with its pressure corrected to DFT's, to 45% of their starting temperature, and then to 300 K in a few ps. r²SCAN+rVV10 then relaxed each glass's atoms and volume at 0 K. Springs kept the hot anions from pairing. So fast a quench leaves more disorder than a real glass has, and the composition may really crystallise or unmix. VASP then calculated the cells in r²SCAN+rVV10 at one k-point, without spin. A cell counts as relaxed if no force is over 0.15 eV/Å. A learned potential proposes how the ions follow a strain or a field, and directions in which it slides are pinned. That can leave one cell's modulus a fifth too high. The moduli are Voigt's averages, an upper bound. Neighbours are counted within 1.32 times the cation's usual distance to its three nearest anions, and their means are over the cations. The mean bond length averages each kind of bond's median. The formation energy is from the elements' crystals and molecules, whose runs had their own cutoff and k-meshes, with no correction. The electrons' responses are plain r²SCAN's. The spectrum is of independent electrons on a finer mesh, with the empty bands raised by HSE06's shift. Tauc's line is fitted where α is 30,000 to 200,000 per cm, and no gap is given where it ends well below the cells' lowest transitions. The index is at 633 nm, from ε∞ in a finite field, with that spectrum's dispersion.", "check_against_measurements": {"summary": "Against measurements on dense films and bulk glasses of oxides and oxynitrides, this method's mean error, and its root-mean-square error in a change, were: density 1% low and 5% (45 cases); Young's modulus 18% low and 21% (29 cases); index 1% high and 3% (34 cases); dielectric constant κ 3% low and 37% (76 cases); Tauc gap 13% low and 23% (31 cases, and 1 with no value). Over amorphous materials of all sorts, they were 1% high and 2% for 50 bond lengths, and 1% high and 13% for 53 coordination numbers. No formation energy or thermal conductivity was compared.", "properties": {"density": {"bar": "met", "least_change_taken_as_resolved": "12%"}, "Young's modulus": {"bar": "missed, with an error in a change of 21% (23% among films), against a bar of 11% and 64% for predicting no change", "least_change_taken_as_resolved": "26%"}, "refractive index": {"bar": "missed, with an error in a change of 4.1% among films, against a bar of 3.5% and 19% for predicting no change", "least_change_taken_as_resolved": "7%"}, "dielectric constant κ": {"bar": "missed, with an error in a change of 37% (45% among films), against a bar of 15% and 90% for predicting no change", "least_change_taken_as_resolved": "57%"}, "Tauc gap": {"bar": "missed, with an error in a change of 23%, against a bar of 9% and 39% for predicting no change", "least_change_taken_as_resolved": "26%"}, "mean bond length": {"bar": "missed, with an error in a change of 2.7% among films, against a bar of 2% and 22% for predicting no change", "least_change_taken_as_resolved": "4%"}, "mean coordination number": {"bar": "missed, with an error in a change of 13% (15% among films), against a bar of 10% and 69% for predicting no change", "least_change_taken_as_resolved": "17%"}}}, "density_g_per_cm3": {"mean": 2.347, "standard_error": 0.07, "cells": 6}, "youngs_modulus_gpa": {"mean": 78.376, "standard_error": 5.94, "cells": 5}, "refractive_index": {"mean": 1.487, "standard_error": 0.019, "cells": 4}, "static_dielectric_constant": {"mean": 4.382, "standard_error": 0.174, "cells": 4}, "tauc_gap_ev": {"mean": 6.985, "standard_error": 0.014, "cells": 4}, "mean_coordination": {"mean": 4.076, "standard_error": 0.024, "cells": 6}, "mean_bond_length_angstrom": {"mean": 1.683, "standard_error": 0.006, "cells": 6}, "formation_energy_ev_per_atom": {"mean": -2.968, "standard_error": 0.006, "cells": 6}, "reuss_lower_bound_on_youngs_modulus_gpa": 73.199, "neighbours": {"Al": {"O": {"number": 4.125, "median_distance_angstrom": 1.76}}, "Mg": {"O": {"number": 4.565, "median_distance_angstrom": 2.034}}, "O": {"Al": {"number": 0.17, "median_distance_angstrom": 1.76}, "Mg": {"number": 0.27, "median_distance_angstrom": 2.034}, "Si": {"number": 1.761, "median_distance_angstrom": 1.621}}, "Si": {"O": {"number": 4.006, "median_distance_angstrom": 1.621}}}, "spectrum": {"note": "Near and below the gap it includes the defect states that so fast a quench leaves.", "photon_energy_ev": [6.0, 6.5, 7.0, 7.5, 8.0, 8.5, 9.0, 9.5, 10.0], "epsilon_2": [0.003, 0.015, 0.035, 0.08, 0.146, 0.269, 0.456, 0.65, 0.92]}, "notes_on_the_results": {"remarks": ["Cell 6 gave no elastic constants. They came out unstable, which this method's noise can cause.", "HSE06's highest filled and lowest empty levels at Γ, which may be a defect's, lie 5.83, 6.16, 5.86, 5.90 eV apart in the cells. It puts the six levels on each side of the gap 1.14 eV further apart, on average, than r²SCAN does.", "Tauc's line is fitted to the cells' mean r²SCAN spectrum of independent electrons, raised by that much, where α is 30,000 to 200,000 cm⁻¹. α first reaches 10,000 cm⁻¹ at 7.15 eV and 100,000 cm⁻¹ at 8.85 eV.", "The cells' own indices are 1.491, 1.535, 1.441, 1.479, and those cells' mean density is 2.310 g/cm³."]}, "run_times": ["melt and quench on the learned potential PET-MAD-S 1.6 (with VASP's single points, to correct its pressure), 6 runs (97 to 102 atoms): 3,183 to 8,749 s each on 4 vCPUs (AMD EPYC, Intel Xeon).", "r²SCAN+rVV10 relaxation in VASP, 6 runs (97 to 102 atoms): 247 to 607 s each on 16 vCPUs (AMD EPYC).", "r²SCAN response to a field in VASP, 4 runs (100 to 102 atoms): 1,159 to 1,543 s each on 16 vCPUs (AMD EPYC, Intel Xeon).", "r²SCAN+rVV10 force constants in VASP, 4 runs (100 to 102 atoms): 600 to 972 s each on 16 vCPUs (AMD EPYC).", "r²SCAN+rVV10 elastic constants in VASP, 5 runs (100 to 102 atoms): 826 to 1,832 s each on 16 vCPUs (AMD EPYC).", "HSE06 levels in VASP, 4 runs (100 to 102 atoms): 111 to 178 s each on 16 vCPUs (AMD EPYC, Intel Xeon).", "r²SCAN optical spectrum in VASP, 4 runs (100 to 102 atoms): 445 to 899 s each on 16 vCPUs (AMD EPYC).", "r²SCAN response to a field in VASP (again, by damped steps, as the Born charges had missed their sum rule), 2 runs (100 to 102 atoms): 2,313 to 2,360 s each on 16 vCPUs (AMD EPYC).", "r²SCAN+rVV10 elastic constants in VASP, with no result: 746 s on 16 vCPUs (Intel Xeon)."]}